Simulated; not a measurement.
{"formula": "CaI2", "space_group": "P-3m1", "property": "relaxed structure and ground state", "method": {"name": "r²SCAN+D4", "program": "dft", "in_general": "The crystal is relaxed with density functional theory in a plane-wave PAW code, using r²SCAN+D4, with spin. That is r²SCAN, a meta-GGA functional, with the D4 correction for dispersion forces. DFT starts from a learned potential's guess (PET-MAD or PET-OMat) where that lies near the starting structure, and from the starting structure too where the guess goes far. A few collinear magnetic orders are tried wherever a moment survives, and the relaxation keeps the starting symmetry unless such an order lowers it. All this is at 0 K, for perfectly ordered crystals, without zero-point energy, spin–orbit coupling or a Hubbard U. D4 adds an attraction between pairs of atoms, whose strength goes by their elements, their numbers of neighbours and their estimated charges, and a term for triples. For many elements the pairs' strength can change abruptly with the number of neighbours, which put steps of up to 40 meV per atom in the energies of their measured crystals as we scaled the cells. Such steps turned up with Be, Na, Mg, K, Ca, Cr, Mn, Fe, Co, Ni, Rb, Sr, Tc, Ru, Pd, In, Sn, Cs, Ba, Eu, Re, Os, Tl and Pb, though seldom with some of them. Smaller ones, of up to about 7 meV per atom, also turned up with some of the other elements, most often Mo and W.", "caveats": ["Spin–orbit coupling, which is left out, may narrow this gap. In our tests on 207 iodides, pooled over methods from PBE and r²SCAN to hybrids and G₀W₀, it took 0.2 eV off the gap in the median, and up to 0.5."]}, "notes": ["The dispersion term of r²SCAN+D4 can change abruptly with an atom's number of neighbours. As we scaled measured crystals' cells, this put steps of up to 25 meV per atom in the energies of some with Ca. We didn't check this crystal or its elements' references for such a step. One could make its cell and energy wrong."], "values": {"volume_Å3_per_atom": 41.06, "density_g_per_cm3": 3.96, "formation_energy_eV_per_atom": -1.868, "band_gap_eV": 4.02, "least_direct_gap_eV": 4.73, "magnetic_order": "none"}, "structure": {"cell": {"a": 4.49, "c": 7.055}, "sites": [["Ca", "1a", 0, 0, 0], ["I", "2d", "1/3", "2/3", 0.2503]], "relaxed_in": "r²SCAN+D4", "starting_structure": "a calculated one from the Materials Project", "before_relaxation": {"space_group": "P-3m1", "cell": {"a": 4.529, "c": 7.21}, "sites": [["Ca", "1a", 0, 0, 0], ["I", "2d", "1/3", "2/3", 0.2443]]}}, "measured": ["Measured at an unlisted temperature: a = 4.480 Å and c = 6.960 Å (Wyckoff, Crystal Structures, volume 1, 1963; COD 9009097). The relaxed volume is 1.8% larger. Only the cell is compared, since that entry's coordinates are uncertain."], "notes_on_the_results": {"notes": ["Relaxed CaI₂: space group P-3m1, 3 atoms in the primitive cell, 41.06 Å³ per atom, 3.96 g/cm³", "Neighbours: Ca has 6 I at 3.14 Å [CaI₆ octahedron]. I has 3 Ca at 3.14 Å.", "The strongest bonds, judged by their lengths, form layers, and the shortest contact between those is I–I at 4.37 Å.", "Formation energy: −1.868 eV per atom, from fcc Ca (space group Fm-3m) and solid I₂ (space group Cmce).", "Magnetism: no moments survive from a start with parallel spins.", "Band gap (r²SCAN+D4): 4.02 eV, indirect, from Γ to M. The least direct gap is 4.73 eV, at a point near k = (0, 0.33, 0.17). Spin–orbit coupling, which is left out, may narrow this gap. In our tests on 207 iodides, pooled over methods from PBE and r²SCAN to hybrids and G₀W₀, it took 0.2 eV off the gap in the median, and up to 0.5. Here k is in the reciprocal axes of the conventional cell."]}, "run_times": {"this_calculation": ["r²SCAN+D4 single point (3 atoms, 100 k-points, spin-polarised): 5 s on 4 vCPUs (AMD EPYC).", "r²SCAN+D4 relaxation, 2 runs (3 atoms): 9 s (450 k-points, 3 steps) and 16 s (100 k-points, 9 steps) on 4 vCPUs (AMD EPYC).", "r²SCAN+D4 single point with band energies, 2 runs (3 atoms, 100 k-points): 2 s (bands at 33 k-points) and 3 s (bands at 69 k-points) on 4 vCPUs (AMD EPYC).", "Together these used 2.3 vCPU-minutes."]}}